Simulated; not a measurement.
{"formula": "V6CrMn", "space_group": "Amm2", "property": "magnetic moments under pressure", "method": {"name": "r²SCAN, from cells of slightly less and more volume with the shape and atoms relaxed, at 0 K", "program": "dft", "known_error": "In our tests of r²SCAN on three strongly magnetic metals, the net moment's fall with pressure was within 12% of the measured one in two of them, but three times too small in YFe₂, and in 29 crystals whose d ln m/d ln V was 1 or more, another meta-GGA found no magnetic order in half, and typically differed by a factor of two in the rest."}, "notes": ["The remaining notes are on the crystal's structure and ground state.", "r²SCAN puts the magnetic metals Cr, Fe and Co too low in energy beside many of their compounds, so one that has been made can seem unstable, most of all where that element is among its competing phases.", "r²SCAN can give a metal moments that are too large, or that the real one lacks, and can choose the wrong order."], "structure": {"cell": {"a": 4.175, "b": 5.946, "c": 8.347}, "sites": [["V", "2a", 0, 0, 0], ["V", "2b", 0.5, 0, 0.2304], ["V", "4d", 0, 0.2458, 0.7406], ["V", "4e", 0.5, 0.2448, 0.4893], ["Cr", "2a", 0, 0, 0.4893], ["Mn", "2b", 0.5, 0, 0.7401]], "relaxed_in": "r²SCAN", "starting_structure": "a calculated one from the Alexandria database"}, "values": {"log_moment_slope_with_log_volume": 8.32, "hydrostatic_bulk_modulus_GPa": 97.0}, "ground_state": {"method": "r²SCAN", "program": "dft", "energy_above_hull_meV_per_atom": 30, "magnetic_order": "ferrimagnetic"}, "notes_on_the_results": {"notes": ["With 2% less and more volume (steps of 0.02 in ln V), and the shape and atoms relaxed, in the same magnetic order, the pressure changes by +2.23 and −1.65 GPa, which is a bulk modulus of 97.0 GPa. Each 1% of volume changes a by 0.15%, b by 0.37% and c by 0.48%.", "The integral of the spin density's size, which is 1.10 μB per atom, changes by −14.78% when squeezed and by +18.51% when stretched, so d ln m/d ln V is 8.32. The net moment changes by −0.218 and +0.227 μB per formula unit."]}, "run_times": {"this_property": ["r²SCAN relaxation in a fixed cell, 8 runs (8 atoms, 864 k-points, spin-polarised): from 30 s (1 step) to 81 s (5 steps) on 16 vCPUs (AMD EPYC), summing to 8.6 min."]}}